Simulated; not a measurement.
{"fragment": "Sc(acac)3", "formula": "ScC15H21O6", "abbreviations": {"acac": "acetylacetonate, C5H7O2"}, "face": "ScSi(010)", "about": "Part of a network of reactions for the thermal atomic layer deposition of ScSi on itself. The slab was cut from the crystal at rev-vdW-DF2's lattice (a = 3.975, b = 9.870, c = 3.658 Å), and is 7.6 Å thick, with its lowest 50% of atoms held and Sc and Si outermost. In rev-vdW-DF2 it had the lowest surface energy of 26 endings of 9 low-index faces that aren't polar, each in its smallest cell, at chemical potentials midway between those of the film's equilibria with its two neighbouring solids. In rev-vdW-DF2's tests of this slab with Cl, CO and an adatom, a finer k-mesh than the energies' moved an energy of adsorption by up to 0.01 eV (0.6%), a wider cell (where the site was the same) by 0.007 eV (0.3%), and more held layers by 0.02 eV (1.1%), where the percentages are of those energies' mean size. Its low work function can bring the program's warning of density in the vacuum, but 7.5 Å more vacuum moved the energies of HN(CH₃)₂, CH₃ and Br by at most 0.001 eV (0.1% of their binding).", "method": "Plane-wave PAW DFT. rev-vdW-DF2 made the structures and vibrations, from starts that learned potentials proposed, and r²SCAN+rVV10, optB88-vdW and RPBE are single points on those structures. optB88-vdW is close kin to rev-vdW-DF2, so their agreement shows little, and RPBE has no dispersion, so it binds large fragments too weakly. A star marks what is adsorbed. Each fragment is alone in its cell on a clean face, where a film that grows is crowded and rough. Energies are electronic, with no zero-point energy unless they say so. The slab is Sc44Si44, with its lowest 44 atoms held, in a cell of 1.60 nm² by 27.5 Å, with a dipole correction. Its k-mesh is 2×2 shifted for structures and 2×2 shifted for energies, which are extrapolated from a Gaussian smearing of 0.2 eV. Each energy had a search for lower electronic states. rev-vdW-DF2's also tested for a magnet, and the other methods have spin only where it found one. Free molecules and solids were relaxed in rev-vdW-DF2 too, in cells and meshes of their own, and each method has one cutoff for them and the slab. Atoms count as bonded within 1.22 times the sum of their covalent radii plus 0.1 Å, and hollows of different stacking aren't told apart. Wavenumbers are with the slab held still, so by the reduced mass the stretch of a bond to one of its atoms is too low, by up to about half where that atom is much the lighter.", "search": "The learned potential PET-MAD relaxed 112 starts, which were made by bringing the free molecule down onto the face, and as that could put its centre on the slab, 72 more that were docked. It then tried 96 changes to the lowest. Another learned potential relaxed 144 more starts. DFT relaxed 4 of the proposed structures.", "known_errors": ["Against 9 binding energies of H, O and small molecules on Ru, Rh and Ir, derived from measurements, the mean absolute error was 0.33 eV (29% of the mean size) in rev-vdW-DF2, 0.49 (43%) in r²SCAN+rVV10, 0.33 (29%) in optB88-vdW and 0.29 (25%) in RPBE. In rev-vdW-DF2, all of them were too strong. RPBE's error is mostly that of NH₃ and two alkanes, which it binds too weakly or not at all. In rev-vdW-DF2, 7 differences between them of over 0.2 eV (0.61 on average) were 25% off, and 100% had the right sign. So rev-vdW-DF2 missed our pass mark (0.2 eV and 25%, with differences under 50% off and 85% right in sign). Trends between faces are barely tested. No measured case had a halogen, a precursor or a large ligand, or was on Mo or a compound.", "In all 26 whole reactions that were checked against tabulated enthalpies (of metal halides, carbonyls and RuO₄), all four methods put the way from the gaseous precursor to the film too far uphill, by a mean 1.6 to 1.9 eV a molecule (47% to 57% of the mean size). Their spread doesn't show this error, and how it's shared among the steps is unknown.", "A random 75 early fragments were searched again, about three times as hard and from another seed. In rev-vdW-DF2 that found a state over 0.1 eV lower (3% of a mean formation energy) in 6 of them, by at most 0.8 eV. The larger ones among them had had about 50 to 65 starts on PET-MAD, where later ones have 112."], "adsorption_energy_eV": {"reaction": "Sc(acac)3(g) → Sc(acac)3*", "rev-vdW-DF2": -5.42, "r²SCAN+rVV10": -5.61, "optB88-vdW": -5.84, "RPBE": -2.2, "range": "3.64 eV, 76% of their mean size (0.42 eV without RPBE)", "signs": "agree"}, "formation_energy_eV": {"reaction": "Sc(solid) + 15 CH4(g) + 6 H2O(g) → Sc(acac)3* + 25.5 H2(g)", "rev-vdW-DF2": 4.66, "r²SCAN+rVV10": 6.25, "optB88-vdW": 3.58, "RPBE": 10.84, "range": "7.26 eV, 115% of their mean size (2.67 eV without RPBE)", "signs": "agree"}, "desorption": {"about": "Whole, by detailed balance with an ideal gas, assuming that every collision sticks with no barrier, on 15 sites a nm². It may react sooner. The adsorbate's atoms vibrate harmonically on a rigid slab, with imaginary modes and those under 50 cm⁻¹ raised to that, which understates the entropy of what is loosely bound.", "°C": [200, 300, 400], "rev-vdW-DF2_zero_point_change_on_adsorbing_eV": -0.1, "free_energy_of_adsorption_at_10_Pa_eV": {"rev-vdW-DF2": [-3.72, -3.34, -2.97], "r²SCAN+rVV10": [-3.91, -3.53, -3.16], "optB88-vdW": [-4.14, -3.77, -3.39], "RPBE": [-0.5, -0.12, 0.25]}, "log10_rate_constant_per_s": {"rev-vdW-DF2": [-36.0, -25.8, -18.7], "r²SCAN+rVV10": [-38.0, -27.4, -20.1], "optB88-vdW": [-40.5, -29.5, -21.8], "RPBE": [-1.7, 2.5, 5.4], "range": [38.8, 32.0, 27.2], "range_without_RPBE": [4.5, 3.7, 3.1]}}, "in_rev-vdW-DF2": {"bonded": "Sc to 4 Sc and 1 Si; O to 1 Sc (×5); C to 1 Sc (×3); C to 2 Sc", "bonds_to_the_slab_Å": {"Sc1–Si(s)": [2.83], "Sc1–Sc(s)": [3.31, 3.35, 3.5, 3.53], "O7–Sc(s)": [2.15], "C20–Sc(s)": [2.41], "O21–Sc(s)": [2.1], "C24–Sc(s)": [2.74], "O29–Sc(s)": [2.09], "O35–Sc(s)": [2.01], "C36–Sc(s)": [2.51], "C38–Sc(s)": [2.37, 2.74], "O43–Sc(s)": [2.12]}, "own_bonds_Å": {"C2–C6": 1.5, "Sc1–O7": 2.27, "C6–O7": 1.31, "C6–C8": 1.4, "C8–C10": 1.41, "C10–C11": 1.5, "Sc1–O15": 2.06, "C10–O15": 1.28, "C16–C20": 1.51, "Sc1–O21": 2.04, "C20–O21": 1.41, "C20–C22": 1.44, "C22–C24": 1.38, "C24–C25": 1.51, "Sc1–O29": 2.16, "C24–O29": 1.39, "C30–C34": 1.51, "C34–O35": 1.33, "C34–C36": 1.4, "C36–C38": 1.48, "C38–C39": 1.53, "Sc1–O43": 2.04, "C38–O43": 1.41}, "bader_charge_e": -2.64, "bader_charges_e": {"Sc1": 1.95, "C2": -0.03, "C6": 0.69, "O7": -1.23, "C8": -0.04, "C10": 0.79, "C11": 0.01, "O15": -1.18, "C16": 0.04, "C20": 0.24, "O21": -1.2, "C22": -0.04, "C24": 0.39, "C25": 0.03, "O29": -1.22, "C30": 0.02, "C34": 0.61, "O35": -1.21, "C36": -0.21, "C38": 0.2, "C39": 0.03, "O43": -1.2}, "work_function_eV": {"clean": 2.94, "with_it": 3.11}, "d_band_centre_of_the_bonded_atoms_when_clean_eV": 1.38, "largest_move_of_a_slab_atom_Å": 0.36, "wavenumbers_cm-1": "31 51 54 69 74 78 91 97 104 109 123 129 137 143 151 163 165 179 179 183 201 210 214 222 230 235 245 251 257 271 281 287 300 326 342 343 361 363 400 408 416 423 437 478 485 499 520 531 553 566 630 632 636 644 748 778 800 805 822 860 884 913 931 952 965 988 996 1001 1001 1003 1009 1016 1021 1022 1025 1061 1063 1152 1163 1179 1193 1233 1246 1300 1327 1338 1343 1347 1348 1355 1361 1364 1394 1407 1408 1411 1413 1413 1419 1424 1426 1430 1432 1437 1477 1495 1527 1536 2768 2867 2869 2888 2892 2909 2913 2927 2943 2947 2962 2983 2983 2993 3000 3001 3016 3031 3035 3048 3106", "poses_and_their_eV_above_it_on_the_structures_mesh": [["Sc to 4 Sc and 1 Si; O to 1 Sc (×5); C to 1 Sc (×2)", -0.02], ["Sc to 4 Sc and 1 Si; O to 1 Sc (×5); C to 1 Sc (×3); C to 2 Sc", 0.0], ["Sc to 4 Sc and 1 Si; O to 1 Sc (×4); O to 2 Sc; C to 1 Sc", 0.01], ["Sc to 4 Sc and 1 Si; O to 1 Sc (×4); C to 1 Sc (×4); O to 2 Sc", 0.03]], "structure_Å": "Sc1 0.00 0.00 2.28; C2 -3.73 2.53 2.92; H3 -3.33 3.35 2.27; H4 -4.17 2.97 3.82; H5 -4.50 1.99 2.34; C6 -2.58 1.62 3.23; O7 -2.06 0.94 2.23; C8 -2.13 1.56 4.55; H9 -2.69 2.14 5.28; C10 -1.04 0.81 5.05; C11 -0.75 0.80 6.53; H12 -0.79 -0.23 6.90; H13 0.27 1.17 6.70; H14 -1.46 1.42 7.10; O15 -0.24 0.13 4.32; C16 4.18 -0.17 3.30; H17 4.52 -1.07 2.78; H18 3.79 -0.48 4.29; H19 5.06 0.48 3.46; C20 3.11 0.56 2.50; O21 2.02 -0.28 2.19; C22 2.81 1.91 2.88; H23 3.64 2.45 3.35; C24 1.65 2.64 2.74; C25 1.42 3.96 3.44; H26 2.37 4.40 3.77; H27 0.91 4.69 2.79; H28 0.78 3.82 4.33; O29 0.50 2.10 2.19; C30 -5.15 -3.55 3.33; H31 -6.06 -3.64 2.70; H32 -4.87 -4.55 3.69; H33 -5.42 -2.92 4.20; C34 -4.05 -2.86 2.55; O35 -4.43 -1.70 2.03; C36 -2.78 -3.44 2.58; H37 -2.80 -4.37 3.16; C38 -1.39 -3.15 2.15; C39 -0.38 -4.03 2.90; H40 -0.68 -5.09 2.89; H41 0.62 -3.96 2.44; H42 -0.28 -3.68 3.95; O43 -0.86 -1.85 2.09; Si(s) 0.17 0.17 -0.54; Sc(s) -0.25 -2.54 0.17; Sc(s) 0.56 2.82 0.23; Sc(s) -2.46 0.75 0.13; Sc(s) 2.85 -0.28 0.26; Sc(s) -5.27 -1.43 0.22; Sc(s) -2.91 -4.44 0.27"}, "run_times": ["a search for a fragment's poses with the learned potential PET-MAD (131 atoms): 4,045 s on 16 vCPUs (AMD EPYC).", "relaxations with a learned potential, and not DFT (131 atoms): 39 s on one shared H100.", "rev-vdW-DF2 relaxation of a slab, 5 runs (88 to 131 atoms): 95 to 622 s each on 16 vCPUs (AMD EPYC, Intel Xeon).", "rev-vdW-DF2 single point on a slab, with a search for lower electronic states, 4 runs (88 to 131 atoms): 34 to 762 s each on 16 vCPUs (AMD EPYC, Intel Xeon).", "r²SCAN+rVV10 single point on a slab, with a search for lower electronic states, 2 runs (88 to 131 atoms): 173 to 306 s each on 16 vCPUs (Intel Xeon).", "optB88-vdW single point on a slab, with a search for lower electronic states, 2 runs (88 to 131 atoms): 49 to 104 s each on 16 vCPUs (AMD EPYC, Intel Xeon).", "RPBE single point on a slab, with a search for lower electronic states, 2 runs (88 to 131 atoms): 48 to 82 s each on 16 vCPUs (Intel Xeon).", "rev-vdW-DF2 force constants of an adsorbate by finite differences in the DFT code, 8 runs (131 atoms): 988 to 2,489 s each on 16 vCPUs (AMD EPYC, Intel Xeon)."]}